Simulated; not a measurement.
{"formula": "Fe3Pt", "space_group": "Pm-3m", "property": "relaxed structure and ground state", "method": {"name": "r²SCAN+D3", "program": "dft", "in_general": "The crystal is relaxed with density functional theory in a plane-wave PAW code, using r²SCAN+D3, with spin. That is r²SCAN, a meta-GGA functional, with the D3(BJ) correction for dispersion forces. DFT starts from a learned potential's guess (PET-MAD or PET-OMat) where that lies near the starting structure, and from the starting structure too where the guess goes far. A few collinear magnetic orders are tried wherever a moment survives, and the relaxation keeps the starting symmetry unless such an order lowers it. All this is at 0 K, for perfectly ordered crystals, without zero-point energy, spin–orbit coupling or a Hubbard U. D3 adds an attraction between pairs of atoms, whose strength goes by their elements and their numbers of neighbours. It is used with Becke–Johnson damping and without its three-body term. D4 has one, but its pair terms differ too, since they depend on charges and have other fitted numbers. In the binding between layers, chains or molecules, that difference outweighed the triples in about half of 38 crystals that we compared. For some elements the pairs' strength can change abruptly with the number of neighbours, which put steps of up to 75 meV per atom in the energies of their measured crystals as we scaled the cells. Such steps turned up with Cr, Mn, Fe, Co, Ni, Ge, Mo, Tc, Ru, Pd, In, Sn, W, Re, Tl and Pb, though seldom with some of them.", "caveats": ["In our tests, without D3, r²SCAN made most magnetic metals' net moments too large, a few by over half. A weak moment can be several times too large, and even a large one may not be real.", "r²SCAN puts the magnetic metals Cr, Fe and Co too low in energy beside many of their compounds, so one that has been made can seem unstable, most of all where that element is among its competing phases. In our tests, the formation energies of CoSb, Co₂P, Zr₂Co, HfCo₂, FeGe, FeSi and Cr₃Si lay about 0.1 to 0.2 eV per atom above measured ones, but those of Pt's alloys with Cr or Fe (CrPt₃, FePt, FePt₃ and Fe₃Pt) lay about as far below."]}, "notes": ["r²SCAN puts the magnetic metals Cr, Fe and Co too low in energy beside many of their compounds, so one that has been made can seem unstable, most of all where that element is among its competing phases. In our tests, the formation energies of CoSb, Co₂P, Zr₂Co, HfCo₂, FeGe, FeSi and Cr₃Si lay about 0.1 to 0.2 eV per atom above measured ones, but those of Pt's alloys with Cr or Fe (CrPt₃, FePt, FePt₃ and Fe₃Pt) lay about as far below.", "In our tests, without D3, r²SCAN made most magnetic metals' net moments too large, a few by over half. A weak moment can be several times too large, and even a large one may not be real.", "The dispersion term of r²SCAN+D3 can change abruptly with an atom's number of neighbours. As we scaled measured crystals' cells, this put steps of up to 43 meV per atom in the energies of some with Fe. We didn't check this crystal or its elements' references for such a step. One could make its cell and energy wrong."], "values": {"volume_Å3_per_atom": 12.97, "density_g_per_cm3": 11.61, "formation_energy_eV_per_atom": -0.143, "band_gap_eV": 0.0, "magnetic_order": "ferromagnetic", "net_spin_moment_μB_per_formula_unit": 9.31, "largest_atomic_spin_moment_μB": 3.09}, "structure": {"cell": {"a": 3.729}, "sites": [["Fe", "3c", 0, 0.5, 0.5], ["Pt", "1a", 0, 0, 0]], "relaxed_in": "r²SCAN+D3", "starting_structure": "a measured one from the Crystallography Open Database", "before_relaxation": {"space_group": "Pm-3m", "cell": {"a": 3.73}, "sites": [["Fe", "3c", 0, 0.5, 0.5], ["Pt", "1a", 0, 0, 0]]}}, "measured": ["Measured at an unlisted temperature: a = 3.730 Å (Buschow et al., Journal of Magnetism and Magnetic Materials 38, 1, 1983; COD 1523353). The relaxed volume is 0.1% smaller."], "notes_on_the_results": {"notes": ["Relaxed Fe₃Pt: space group Pm-3m, 4 atoms in the primitive cell, 12.97 Å³ per atom, 11.61 g/cm³", "Neighbours: Fe has 8 Fe at 2.64 Å and 4 Pt at 2.64 Å [cuboctahedron]. Pt has 12 Fe at 2.64 Å [cuboctahedron]. The shortest Pt–Pt distance is 3.73 Å.", "Formation energy: −0.143 eV per atom, from ferromagnetic bcc Fe (space group Im-3m) and fcc Pt (space group Fm-3m).", "Magnetism: ferromagnetic, with a net moment of 9.31 μB per formula unit (μ₀M = 2.091 T). The moments within atomic spheres, whose radii are about 0.4 of each atom's shortest bond and so grow with it, are Fe 3.09, Pt 0.39 μB.", "This is the lowest state found from nine collinear starts. On the structure relaxed from parallel spins, rougher runs with fewer k-points give the states these energies in meV per Fe, by the share of Fe–Fe pairs that are opposed: parallel, 0; 1/3 at 2.63 Å and 1/3 at 3.73 Å, +126; 1/4 at 2.63 Å and half at 3.73 Å, +140; half at 2.63 Å and 2/3 at 3.73 Å, +185. With each relaxed and with the full k-points, the best other state lies 116 meV per Fe higher. The list leaves out further states, from +186 up.", "Band gap (r²SCAN+D3): none, so it is a metal. The density of states at the Fermi level, averaged over about 0.1 eV, is 0.94 per eV per atom. Its spin polarisation is 75%, in favour of the minority spin."]}, "run_times": {"this_calculation": ["r²SCAN+D3 single point, 11 runs: from 7 s (4 atoms, 256 k-points, spin-polarised) to 74 s (8 atoms, 968 k-points, spin-polarised) on 4 vCPUs (Intel Xeon), summing to 4.8 min.", "r²SCAN+D3 single point (16 atoms, 256 k-points, spin-polarised, light settings): 7 s on 16 vCPUs (Intel Xeon).", "r²SCAN+D3 relaxation (4 atoms, 686 k-points, spin-polarised, 5 steps): 13 s on 4 vCPUs (Intel Xeon).", "r²SCAN+D3 relaxation, 3 runs (spin-polarised): from 9 s (4 atoms, 4,394 k-points, 5 steps) to 27 s (8 atoms, 350 k-points, 8 steps) on 16 vCPUs (Intel Xeon), summing to 49 s.", "r²SCAN+D3 single point (4 atoms, 686 k-points, spin-polarised, light settings): 20 s on 4 vCPUs (Intel Xeon).", "r²SCAN+D3 single point with band energies (4 atoms, 4,394 k-points, bands at 146 k-points, spin-polarised): 25 s on 4 vCPUs (Intel Xeon).", "s-dftd3, D3 dispersion energies at several volumes (4 atoms): 2 s on 4 vCPUs (AMD EPYC).", "Together these used 38 vCPU-minutes."]}}